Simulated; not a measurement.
{"formula": "BiAm3Sn4O14", "space_group": "R-3m", "property": "relaxed structure and formation energy", "method": {"name": "r²SCAN", "program": "dft", "known_error": "On compounds of Pa to Cm in our tests, with or without rVV10, it missed over 50 measured formation enthalpies by 0.07 to 0.08 eV per atom and 147 volumes by 2.2% on average."}, "notes": ["DFT took every step of the relaxation. No distortion of lower symmetry was looked for, except any that an order of spins or orbitals brings, so the crystal may be unstable against one.", "The values with spin–orbit coupling rest on a further run, with no atom moved and the spins started along c. All the others leave it out. With Pa to Cm we haven't tested the coupling's effect on the formation energy against measurement, and it can differ much between functionals and between programs.", "The hull is built from a list of measured and predicted phases of these elements, in the same method. Most of those were relaxed by a learned potential and then loosely by DFT, which in a few left the potential's cell as it was.", "In our tests the cohesive energies of Th to Cm missed by up to 1 eV per atom.", "Without spin–orbit coupling, which lowers free atoms of Tl, Pb, Bi and Po, the cohesive energy is too high.", "The density takes Am's mass number as 243.", "A label such as Sn1 counts that element's sites, in the structure's order.", "Our list of phases has no other structure of this formula, so none was compared.", "Nearly all the compounds of Am from which the hull is built are copies of like elements' compounds, so a missing competing phase is likelier than usual.", "A partly filled 5f shell has several states in r²SCAN, and a calculation can end in one that is up to 0.1 eV per atom above the lowest, with another gap and another ranking of the magnetic orders. In our tests against measurement, r²SCAN bound trivalent americium too weakly, by about 0.8 eV for each Am atom, and tetravalent by 0.4. So it can make americium divalent where it really isn't.", "The moments on americium are the spins alone, without the orbital moment. In trivalent americium, the usual kind, the orbital moment cancels the spin, so americium may really have no moment.", "Americium has no stable isotope, so this crystal is radioactive.", "r²SCAN can choose the wrong magnetic order, or give one to a crystal that really has none."], "caution": "Some of these results are doubtful; see the notes after them.", "structure": {"cell": {"a": 7.49, "c": 18.314}, "sites": [["Bi", "3a", 0, 0, 0], ["Am", "9d", 0.5, 0, 0.5], ["Sn", "3b", 0, 0, 0.5], ["Sn", "9e", 0.5, 0, 0], ["O", "6c", 0, 0, 0.1263], ["O", "18h", 0.1379, 0.8621, 0.6943], ["O", "18h", 0.1389, 0.8611, 0.4445]], "relaxed_in": "r²SCAN", "before_relaxation": {"source": "a guess, made by putting other elements into another crystal's structure, with its cell estimated from like compounds, by learned potentials and a fit to DFT's volumes", "space_group": "R-3m", "cell": {"a": 7.506, "c": 18.271}, "sites": [["Bi", "3a", 0, 0, 0], ["Am", "9d", 0.5, 0, 0.5], ["Sn", "3b", 0, 0, 0.5], ["Sn", "9e", 0.5, 0, 0], ["O", "6c", 0, 0, 0.1256], ["O", "18h", 0.1381, 0.8619, 0.695], ["O", "18h", 0.1394, 0.8606, 0.4448]]}}, "values": {"formation_energy_eV_per_atom": -2.34, "energy_above_hull_meV_per_atom": 6, "cohesive_energy_eV_per_atom": 5.16, "band_gap_eV": 0.49, "gap_is_direct": false, "least_direct_gap_eV": 0.56, "density_g_per_cm3": 9.17, "volume_Å3_per_atom": 13.48, "magnetic_order": "ferromagnetic", "kind_of_order_is_decided_in_this_method": false, "net_moment_μB_per_formula_unit": 18.0, "formation_energy_with_spin_orbit_eV_per_atom": -2.329, "band_gap_with_spin_orbit_eV": 0.41, "dimensions_of_bonding": 3, "is_polar": false, "nearest_neighbours_Å": {"Sn–O": 2.06, "Am–O": 2.29, "Bi–O": 2.31}, "neighbours": {"Bi": "8 O (2 at 2.31 and 6 at 2.59 Å)", "Am": "8 O (2 at 2.29 and 6 at 2.57 Å, the nearest two 180° apart)", "Sn1 and Sn2": "6 O at 2.06 to 2.07 Å [SnO₆ octahedron, angles 82 to 98°]", "O1": "3 Am at 2.29 Å and 1 Bi at 2.31 Å", "O2": "2 Sn at 2.06 Å (130° apart), 1 Am at 2.57 Å and 1 Bi at 2.59 Å", "O3": "2 Sn at 2.07 Å (129° apart) and 2 Am at 2.57 Å"}, "shortest_distances_of_other_pairs_Å": {"Bi–Am": 3.74, "Am–Sn": 3.74, "Sn–Sn": 3.74, "Bi–Sn": 3.75, "Am–Am": 3.75}, "lowest_mixture_of_other_formulas": [{"formula": "Am2Sn2O7", "space_group": "Fd-3m", "share_of_atoms": 0.75, "formation_energy_eV_per_atom": -2.583, "structure_is_by_analogy": true}, {"formula": "Bi2Sn2O7", "space_group": "Cc", "share_of_atoms": 0.25, "formation_energy_eV_per_atom": -1.634, "structure_is_from": "OQMD"}], "energy_above_that_mixture_meV_per_atom": 6}, "notes_on_the_results": {"notes": ["Another state ties with parallel spins, which are shown by convention.", "Through its 8 O, Bi shares edges with 6 Am and 6 Sn. Through its 8 O, Am shares edges with 2 Bi, 4 Am and 6 Sn. Through its 6 O, Sn1 shares edges with 6 Am, and corners with 6 Sn (Sn–O–Sn 129°). Through its 6 O, Sn2 shares edges with 2 Bi and 4 Am, and corners with 6 Sn (Sn–O–Sn 129 to 130°).", "The formation energy is relative to rhombohedral Bi, distorted double hcp Am (antiferromagnetic in r²SCAN, unlike the real metal), grey Sn and O₂ molecules.", "The relaxed crystal is itself among the listed phases, one built by analogy with a form of Y₃BiSn₄O₁₄.", "The magnetic order is undecided, since the lowest states are too close to rank with confidence.", "The gap depends on the order: in r²SCAN and on the same k-points, another state, with opposed spins and no net moment, has a gap that is 0.12 eV wider.", "The band gap is indirect, from the zone-boundary point k = (0, 0, 1.5) to Γ. Both edges of the gap belong to the majority spin. The least direct gap within one spin lies at Γ. r²SCAN puts the filled 5f levels of americium too high and the empty ones too low, so the real gap may be much wider than r²SCAN's, as it was by 1.5 to 2 eV in our tests of three dioxides. Here k is in the reciprocal axes of the conventional cell.", "Spin–orbit coupling changes the gap by at most a third, and on average narrows the direct gaps by under a third of the least one, so the bands are taken not to be inverted by it."]}, "run_times": {"relaxation_and_ground_state": ["r²SCAN single point, 2 runs (22 atoms, spin-polarised): 18 s (3×3×3 k-mesh) and 53 s (4×4×4 k-mesh, light settings) on 4 vCPUs.", "r²SCAN single point, 10 runs (spin-polarised): from 27 s to 78 s (both of those: 44 atoms, 32 k-points, light settings) on 16 vCPUs, summing to 7.4 min.", "r²SCAN relaxation (22 atoms, 4×4×4 k-mesh, spin-polarised, 6 steps): 43 s on 16 vCPUs (AMD EPYC).", "r²SCAN single point with band energies, 3 runs (22 atoms, spin-polarised): from 20 s (128 k-points, bands at 13 k-points) to 73 s (128 k-points, bands at 60 k-points) on 16 vCPUs, summing to 2.1 min.", "r²SCAN+SOC single point with band energies, 2 runs (22 atoms, 50 k-points): 4.7 min (bands at 12 k-points) and 11 min (with a search for the band edges over many further k-points) on 16 vCPUs (Intel Xeon).", "Together these used 7.0 vCPU-hours."]}}